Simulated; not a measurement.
{"title": "Selective deposition: MoCl₅ [molybdenum pentachloride] on a layer of the inhibitor aniline on bare Ru(0001)", "layer": {"each_molecule_binds_by": "aniline → C₆H₆N* + ½ H₂", "molecules_in_the_full_cell": 3, "molecules_per_nm2": 1.9, "note": "The layer is taken as given here, whether or not it would form and last at a process's temperature."}, "notation": "A star marks what is bound to the surface, and an inhibitor's group is written as its formula in square brackets.", "series": [{"series": "Selective deposition: MoCl₅ [molybdenum pentachloride] on a layer of aniline on each surface", "what_changes": "the surface"}, {"series": "Selective deposition: each precursor on a layer of aniline on bare Ru(0001)", "what_changes": "the precursor"}, {"series": "Selective deposition: MoCl₅ [molybdenum pentachloride] on a layer of each inhibitor on bare Ru(0001)", "what_changes": "the inhibitor"}], "method": {"slab": "The slab was cut from the bulk crystal, with 4 atomic layers. The lowest 2 are held at the bulk's places. Its pattern was then repeated in a wider cell. Learned potentials proposed the layer's packing. For this record DFT relaxed all but the 50 held atoms of the slab's 139 (Ru₁₀₀C₁₈H₁₈N₃), in a periodic cell of 13.49 by 13.49 Å at 120° (1.57 nm²) that is 25 Å high. Those atoms and that height are the full layer's.", "dft": "Plane-wave PAW DFT, with a cutoff of 510 eV (around which the plane waves fade out), a 2×2 mesh of k-points shifted from Γ by 0.5 and 0.5 of a step, Gaussian smearing of 0.2 eV and a dipole correction. Each gas is one molecule in a box, at the same cutoff. Structures were converged on r²SCAN+rVV10's own forces, to 0.05 eV/Å, or at worst 0.1, unless a doubt says otherwise, by our optimiser, in which a learned potential only chooses the next point. Each energy is then a single point with a search for lower electronic states, magnetic ones included. The values in optB88-vdW and rev-vdW-DF2 are such single points on r²SCAN+rVV10's structures, and not those methods' own minima or saddles.", "search": "The structures were proposed by the potential PET-MAD (PET-MAD-S 1.6, learned from r²SCAN without spin), with D3(BJ) added. For binding, the whole precursor was dropped on the layer from up to 32 starts, and the lowest were briefly annealed with the layer. A reaction's own start counts as bound too, unless the potential's way in to it has a hump that would hinder it. A lower start behind such a hump is noted, or listed as a reaction if it binds by over 1.8 eV. Each search's energies count from the lowest, in DFT, of a few forms of the layer alone, among them any lower one that it had itself made. These reactions were searched, unless a note says otherwise: the sort that is fastest on the clean face and up to two others, at the roomiest places that the layer leaves, and the likeliest of a few sorts of attack on the inhibitor. For each, the precursor was lowered into the layer from up to 32 starts, held with its bonds half made, and annealed. The lowest structures were climbed to saddles, or scanned along those bonds. Where the top was low, the precursor was also drawn back out by stages, to look for a higher point on its way in. DFT then converged the best path's top and its products, but didn't follow the path between them. A saddle has a negative curvature in DFT along the reacting bonds, and may have soft unstable motions besides. Where none was reached, the top is a structure that springs held, without the springs' energy, which can lie above or below the true saddle. Where the way in has a top too, the values are for the one whose free energy at 500 K is estimated to be higher, and each rate takes whichever is higher by its own method and temperature. A second learned potential also annealed some of the best structures, and its structure is used where DFT found that clearly lower. A lower pose or path, or another reaction altogether, may exist.", "warnings": "The optimiser's points go through the program's interface for dynamics, which can warn of a trajectory's energy whenever the search jumps to an unrelated structure. A real change of electronic state at a given structure shows against its single point, and is then listed as a doubt.", "states": "All of these are r²SCAN+rVV10's, unless a key names another method. An atom's number is its place in the cell, and a bonded neighbour is any atom within about 1.3 times the sum of the covalent radii, which at a saddle can be a mere contact. Energies count from the surface before the step, with any arriving gas far away. Atoms' moments are Hirshfeld's. The dipole is the whole cell's, and is positive where its positive end is on top. The room above a site is the mean distance to the inhibitors' nearest heavy atom from points 1.5, 3 and 4.5 Å above it, each counted up to 6 Å. Positions are those of the precursor and the atoms that hold it, with the vacuum along +z.", "rates": "Rates are by transition-state theory, from each named method's energies on r²SCAN+rVV10's structures, with a value for each temperature. The spread is the range of the methods' logarithms. rev-vdW-DF2 and optB88-vdW are close kin, so their agreement shows little. Gases are ideal, with their translation, rigid rotation, symmetry number and spin. Vibrations from the clean face are r²SCAN+rVV10's harmonic ones for the same sort of state without the inhibitor, so they leave out any entropy that crowding takes. Estimated vibrations come from a rule of ours, which turns a gas's rigid motions into soft vibrations and is fitted to calculated ones, so their prefactors are only typical ones. On 919 calculated states, most of them outside that fit, it misses the free energy's thermal part by 12% on average (about 13-fold in a rate at 280 °C), and by far more with bulky ligands, so it's shifted to match a like calculated state where there is one. Every site is taken to cover 0.2 nm², to match the calculated one, to ignore its neighbours and to trap each molecule that strikes it while it's empty. Desorption follows from that by detailed balance. “At once” marks a constant over kT/h, about 10¹³ s⁻¹, where this theory fails and no spread is given. A reaction's rate is how fast an unreacted site is converted for good, if that were its only reaction. A product can fall back until its by-product leaves, or until a further step uses it up, which is assumed to take a second. Only the time that a site spends unreacted is counted, so a rate can exceed that step's. The rate includes the wait for a molecule, so it can't exceed the collisions, and methods that all reach that limit may still differ on the barrier. Tunnelling, other conformers and a weakly bound molecule's free gliding are left out, so the spread isn't the whole error. These are single steps on an ideal face, and not rates of growth."}, "known_errors": ["This method's transition states missed our check against measurements: r²SCAN+rVV10 put 18 of 19, mostly of small molecules on silicon and metals, lower against the gas than experiments do, and was off by 0.38 eV on average (76% of their mean size, or 3.7 decades in a rate at 250 °C), and rev-vdW-DF2 by 0.30 eV (59%). A second check judged r²SCAN+rVV10's mean errors by pass marks that we fixed beforehand. Its measurements are mostly of small molecules, and its desorptions mostly of weakly bound ones, near 200 K. The 55 free-energy barriers to desorption from metals were 22% off, mostly too high, which passes, but is no better than guessing one value for all (rev-vdW-DF2 was 30% off, mostly too low, and misses). Without Au and Ag r²SCAN+rVV10's error is 32%, which would miss. The 31 on bare oxides and graphite were 18% off, which passes (rev-vdW-DF2 was 29% off, and misses). The 20 prefactors of desorption were 1.5 decades off, mostly too high, which only just passes, but is no better than guessing one value for all. The 16 free-energy barriers to a first reaction on metals were 26% off, mostly too low, which misses (rev-vdW-DF2 was 26% off, mostly too low, and misses). The 14 free-energy barriers to a layer's decomposition on metals were 51% off, mostly too high, which misses, and is no better than guessing one value for all (rev-vdW-DF2 was 50% off, and misses). The worst was four times too high, in a perfect layer that left its fragments no free site, and 3 more layers gave no value. The 10 chances that a precursor reacts at a collision were 4.2 decades off, too high in 8, which misses, and is no better than guessing one value for all (rev-vdW-DF2 was 4.0 decades off, too high in 8, and misses). About half of those references are our estimates from the dose that saturates a face, whereas the calculation is for its best site. The 12 chances that H₂ or CH₄ reacts at a collision with a metal were 1.6 decades off, too high in 12, which passes (rev-vdW-DF2 was 1.0 decades off, too high in 10, and passes). The 43 full layers' densities were 27% off, which misses. On metals the outcome was right for 42 of 43 molecules that react on heating, and 18 of 27 that leave whole, which misses. Another 5 of its slowest cases hadn't ended. No rate was checked for a precursor of Mo, Ru or Hf, on a native oxide, or for any precursor on a layer.", "The layer is one packing in a small periodic cell, on an ideal slab, and a missing molecule repeats in every cell. A real layer has a range of gaps, and boundaries and dirt, and can spread aside to make room. A co-reactant can also change it, as by hydrolysing a silane's remaining ligands. So these numbers don't say whether a real film grows. No barrier in a layer has been checked against a measurement.", "Forty cases on layers were searched again, from another seed and with twice the effort. In r²SCAN+rVV10, 76 bound states moved by 0.06 eV on average (5% of the binding), and three were lower by 0.2 to 0.9 eV. 126 reactions' tops moved by 0.15 eV (13% of their mean distance from the gas's level): 12 were lower by 0.2 to 1.3 eV, and 14 higher by 0.2 to 1.0. So the fastest rate at 250 °C moved over a hundredfold on 17 of 75 faces. Both searches share their potentials and their rules for sites, and can miss the same path.", "Outside the rates, energies are electronic ones, extrapolated to no smearing, with no zero-point, thermal or entropy terms and no spin–orbit coupling. They hold for this slab and coverage, and the slab's size wasn't varied for this case.", "These are calculated steps on ideal slabs, and no forecast of whether or where a film grows, even where the methods agree. A rule that we built on such steps called 22 of 50 published cases of selective deposition rightly (44%), where always saying “no selectivity” gets 25."], "on_the_full_layer": {"the_layer_alone": {"room_above_the_roomiest_site_Å": 3.2, "work_function_eV": 3.72, "dipole_e_Å": 1.22}, "binding": {"doubts": ["Some of these results are doubtful; see the notes after them."], "value": {"quantity": "adsorption energy of the whole precursor, which is negative where it binds", "eV": {"r²SCAN+rVV10": -4.34, "optB88-vdW": -4.08, "rev-vdW-DF2": -3.86}, "agreement": "The slab's 3 methods with dispersion agree on the sign, and span 0.48 eV, or 11% of r²SCAN+rVV10's value."}, "held_by": "bonding of its Mo to the face's Ru, bonding of its Cl to the face's Ru and hydrogen bonding of its Cl to an inhibitor's H", "shortest_distances_Å": {"its Mo to the face's Ru": 2.48}, "height_of_its_Mo_above_the_undisturbed_layer's_highest_heavy_atom_Å": 0.0, "bader_charge_of_the_bound_molecule_e": -1.41, "notes": ["In rev-vdW-DF2 the atoms' moments differ much from r²SCAN+rVV10's in the bound precursor."], "notes_on_the_results": {"doubts": ["The search moved inhibitors by up to 2.6 Å across the face, and the energies include that. No barrier to those moves was calculated, so the layer may block more than this shows."]}}, "reactions": [{"sort": "scission of its Mo–Cl bond", "equation": "MoCl₅ → MoCl₄* + Cl*, where the product has changes beyond this equation (2 more Cl parted from the Mo)", "outcome": "DFT converged a saddle. That top lies below the bound precursor, so no barrier from there was found.", "doubts": ["Some of these results are doubtful; see the notes after them."], "values": [{"quantity": "energy of the saddle, from the layer and the gas apart", "eV": {"r²SCAN+rVV10": -4.42, "optB88-vdW": -4.03, "rev-vdW-DF2": -3.82}, "agreement": "The slab's 3 methods with dispersion agree on the sign, and span 0.60 eV, or 14% of r²SCAN+rVV10's value."}, {"quantity": "that top less the same reaction's on the clean face, each from its own reactants apart, in its own cell and at its own best site, which needn't be the same one", "eV": {"r²SCAN+rVV10": 1.4, "optB88-vdW": 0.93, "rev-vdW-DF2": 1.27}, "agreement": "The slab's 3 methods with dispersion agree on the sign, and span 0.47 eV, or 34% of r²SCAN+rVV10's value."}, {"quantity": "reaction energy with all the products on the surface, from the layer and the gas apart", "eV": {"r²SCAN+rVV10": -5.13, "optB88-vdW": -4.7, "rev-vdW-DF2": -4.62}, "agreement": "The slab's 3 methods with dispersion agree on the sign, and span 0.51 eV, or 10% of r²SCAN+rVV10's value."}], "states": [{"state": "the reaction's top", "energy_eV": -4.42, "lengths_Å": {"Mo140–Cl141": 2.93, "Cl141–Ru77": 2.52}, "height_of_its_Mo_above_the_undisturbed_layer's_highest_heavy_atom_Å": 0.1, "bonded_neighbours_Å": {"Ru77": "Cl141 2.52, 9 Ru at 2.55 to 2.70, Mo140 3.26", "Mo140": "Cl145 2.34, Cl144 2.37, Cl143 2.46, Cl142 2.61, Cl141 2.93, Ru76 2.34, Ru97 3.03, Ru77 3.26", "Cl141": "Ru81 2.51, Ru77 2.52, Ru82 2.63, Mo140 2.93"}, "bader_charges_e": {"Ru77": 0.09, "Mo140": 1.45, "Cl141": -0.54}, "moments_muB": {"cell": 0.93, "Ru77": 0.02, "Mo140": 1.2, "Cl141": 0.01}, "work_function_eV": 4.36, "dipole_e_Å": 0.64}, {"state": "the products on the surface", "energy_eV": -5.13, "lengths_Å": {"Mo140–Cl141": 3.7, "Cl141–Ru77": 2.54}, "height_of_its_Mo_above_the_undisturbed_layer's_highest_heavy_atom_Å": -0.3, "bonded_neighbours_Å": {"Ru77": "Cl141 2.54, 9 Ru at 2.60 to 2.74, Mo140 3.10", "Mo140": "Ru76 2.30, Ru97 2.30, Ru96 2.82, Ru77 3.10, Cl145 2.31, Cl144 2.32", "Cl141": "Ru82 2.42, Ru81 2.49, Ru77 2.54"}, "bader_charges_e": {"Ru77": 0.06, "Mo140": 1.14, "Cl141": -0.49}, "work_function_eV": 4.26, "dipole_e_Å": 0.74}], "positions_Å": {"the reaction's top": "Ru77 9.44 0.78 12.27; Ru81 10.76 3.12 12.27; Ru82 8.13 3.10 12.26; Ru85 13.49 3.08 12.32; Ru96 13.50 -1.55 12.36; Ru97 10.75 -1.56 12.37; Mo140 11.73 0.30 14.55; Cl141 9.56 2.26 14.30; Cl142 13.56 2.15 14.60; Cl143 10.07 -1.51 14.74; Cl144 11.38 0.99 16.79; Cl145 13.46 -1.24 14.83"}, "notes_on_the_results": {"doubts": ["Its saddle wasn't followed down to the reactants and the products.", "The search moved inhibitors by up to 2.5 Å across the face, and the energies include that. No barrier to those moves was calculated, so the layer may block more than this shows.", "Bonds that the equation doesn't show have changed in the products on the surface (Mo140–Cl142 and Mo140–Cl143 parted), and its energy includes that."]}}], "not_searched": ["No further reaction was searched, since in the learned potential the precursor reacts freely with the face itself."], "note_on_the_rates": "The bound precursor hardly leaves at these temperatures, so its metal is taken up however slowly it then reacts.", "rates": {"celsius": [250, 400, 550], "gas_pressure_Pa": 10, "log10_collisions_with_a_site_per_second": [4.1, 4.1, 4.0], "the_whole_molecule": {"vibrations": "estimated", "entropy_of_adsorption_J_per_mol_K_at_400_C_and_1_bar": -206, "desorption": {"log10_prefactor_per_second_at_400_C": 18.6, "arrhenius_activation_energy_eV_at_400_C": {"r²SCAN+rVV10": 4.25, "rev-vdW-DF2": 3.78, "optB88-vdW": 4.0}, "log10_rate_constant_per_second": {"r²SCAN+rVV10": [-22.4, -13.2, -7.4], "rev-vdW-DF2": [-17.8, -9.7, -4.5], "optB88-vdW": [-19.9, -11.3, -5.9], "spread": [4.6, 3.5, 2.9]}}, "log10_share_of_sites_taken_if_it_did_not_react": {"r²SCAN+rVV10": [0.0, 0.0, 0.0], "rev-vdW-DF2": [0.0, 0.0, 0.0], "optB88-vdW": [0.0, 0.0, 0.0], "spread": [0.0, 0.0, 0.0]}}, "reactions": [{"equation": "MoCl₅ → MoCl₄* + Cl*, where the product has changes beyond this equation (2 more Cl parted from the Mo)", "vibrations": "from the clean face and estimated", "over_its_transition_state_from_the_bound_molecule": {"log10_rate_constant_per_second": {"r²SCAN+rVV10": ["at once", "at once", "at once"], "rev-vdW-DF2": [12.2, 12.4, 12.6], "optB88-vdW": [12.2, 12.4, 12.6]}}, "log10_reverse_rate_constant_per_second": {"r²SCAN+rVV10": [5.8, 7.3, 8.3], "rev-vdW-DF2": [4.8, 6.6, 7.7], "optB88-vdW": [6.2, 7.6, 8.5], "spread": [1.4, 1.0, 0.8]}, "log10_chance_that_a_colliding_molecule_reacts_before_it_leaves": {"r²SCAN+rVV10": [0.0, 0.0, 0.0], "rev-vdW-DF2": [0.0, 0.0, 0.0], "optB88-vdW": [0.0, 0.0, 0.0], "spread": [0.0, 0.0, 0.0]}, "log10_rate_per_site_per_second": {"r²SCAN+rVV10": [4.1, 4.1, 4.0], "rev-vdW-DF2": [4.1, 4.1, 4.0], "optB88-vdW": [4.1, 4.0, 3.7], "spread": [0.0, 0.1, 0.3]}}]}}, "on_the_layer_with_one_molecule_missing": {"the_layer_alone": {"room_above_the_roomiest_site_Å": 4.9, "work_function_eV": 4.07, "dipole_e_Å": 0.94}, "binding": {"value": {"quantity": "adsorption energy of the whole precursor, which is negative where it binds", "eV": {"r²SCAN+rVV10": -6.19, "optB88-vdW": -5.38, "rev-vdW-DF2": -5.45}, "agreement": "The slab's 3 methods with dispersion agree on the sign, and span 0.81 eV, or 13% of r²SCAN+rVV10's value."}, "held_by": "bonding of its Mo to the face's Ru and bonding of its Cl to the face's Ru", "shortest_distances_Å": {"its Cl to the face's Ru": 2.4, "its Mo to the face's Ru": 2.49}, "height_of_its_Mo_above_the_undisturbed_layer's_highest_heavy_atom_Å": 0.0, "bader_charge_of_the_bound_molecule_e": -1.26}, "reactions": [{"sort": "scission of its Mo–Cl bond", "equation": "MoCl₅ → MoCl₄* + Cl*", "outcome": "DFT converged a saddle. On the way in between the inhibitors, the potential found no hump that lay above both its own top of the reaction and a level 1.1 eV under the gas.", "doubts": ["Some of these results are doubtful; see the notes after them."], "values": [{"quantity": "energy of the saddle, from the layer and the gas apart", "eV": {"r²SCAN+rVV10": -6.01, "optB88-vdW": -5.24, "rev-vdW-DF2": -5.34}, "agreement": "The slab's 3 methods with dispersion agree on the sign, and span 0.77 eV, or 13% of r²SCAN+rVV10's value."}, {"quantity": "barrier, from the bound precursor to the saddle", "eV": {"r²SCAN+rVV10": 0.18, "optB88-vdW": 0.14, "rev-vdW-DF2": 0.11}, "agreement": "The slab's 3 methods with dispersion span 0.07 eV, or 39% of r²SCAN+rVV10's value."}, {"quantity": "that top less the same reaction's on the clean face, each from its own reactants apart, in its own cell and at its own best site, which needn't be the same one", "eV": {"r²SCAN+rVV10": -0.19, "optB88-vdW": -0.29, "rev-vdW-DF2": -0.26}, "agreement": "The slab's 3 methods with dispersion agree on the sign, and span 0.10 eV, or 53% of r²SCAN+rVV10's value."}, {"quantity": "reaction energy with all the products on the surface, from the layer and the gas apart", "eV": {"r²SCAN+rVV10": -6.64, "optB88-vdW": -5.84, "rev-vdW-DF2": -5.94}, "agreement": "The slab's 3 methods with dispersion agree on the sign, and span 0.80 eV, or 12% of r²SCAN+rVV10's value."}], "notes": ["In optB88-vdW the atoms' moments differ much from r²SCAN+rVV10's in the products on the surface.", "In rev-vdW-DF2 the atoms' moments differ much from r²SCAN+rVV10's in the products on the surface."], "states": [{"state": "the reaction's top", "energy_eV": -6.01, "lengths_Å": {"Mo127–Cl129": 3.02, "Cl129–Ru76": 2.35}, "height_of_its_Mo_above_the_undisturbed_layer's_highest_heavy_atom_Å": -0.2, "bonded_neighbours_Å": {"Ru76": "Cl129 2.35, 9 Ru at 2.57 to 2.74", "Mo127": "Ru85 2.20, Ru81 2.60, Ru90 2.71, Cl131 2.34, Cl132 2.52, Cl130 2.93", "Cl129": "Ru76 2.35"}, "bader_charges_e": {"Ru76": 0.15, "Mo127": 1.23, "Cl129": -0.55}, "work_function_eV": 4.68, "dipole_e_Å": 0.37}, {"state": "the products on the surface", "energy_eV": -6.64, "lengths_Å": {"Mo127–Cl129": 4.5, "Cl129–Ru76": 2.46}, "height_of_its_Mo_above_the_undisturbed_layer's_highest_heavy_atom_Å": -0.2, "bonded_neighbours_Å": {"Ru76": "Cl129 2.46, 9 Ru at 2.56 to 2.73", "Mo127": "Ru85 2.21, Ru90 2.71, Ru81 2.86, Cl131 2.35, Cl128 2.42, Cl132 2.47, Cl130 2.98", "Cl129": "Ru76 2.46, Ru97 2.52, Ru96 2.52"}, "bader_charges_e": {"Ru76": 0.12, "Mo127": 1.3, "Cl129": -0.5}, "moments_muB": {"cell": -0.04, "Ru76": 0.01, "Mo127": 0.65, "Cl129": 0.0}, "work_function_eV": 4.55, "dipole_e_Å": 0.49}], "positions_Å": {"the reaction's top": "Ru76 12.16 0.74 12.31; Ru77 9.43 0.77 12.30; Ru81 10.75 3.09 12.41; Ru82 8.11 3.10 12.28; Ru85 13.60 3.07 12.39; Ru86 9.45 5.47 12.30; Ru89 14.82 5.46 12.32; Ru90 12.12 5.52 12.38; Ru95 10.80 7.76 12.29; Mo127 12.53 3.60 14.24; Cl128 9.39 2.35 14.27; Cl129 12.50 0.61 14.63; Cl130 10.72 5.90 14.42; Cl131 12.68 3.27 16.56; Cl132 14.16 5.47 14.67"}, "notes_on_the_results": {"doubts": ["Its saddle wasn't followed down to the reactants and the products.", "Bonds that the equation doesn't show have changed in the reaction's top (Mo127–Cl128 and Mo127–Cl130 parted), and its energy includes that.", "Bonds that the equation doesn't show have changed in the products on the surface (Mo127–Cl130 parted), and its energy includes that."]}}], "not_searched": ["No further reaction was searched, since in the learned potential the precursor reacts freely with the face itself."], "note_on_the_rates": "The bound precursor hardly leaves at these temperatures, so its metal is taken up however slowly it then reacts.", "rates": {"celsius": [250, 400, 550], "gas_pressure_Pa": 10, "log10_collisions_with_a_site_per_second": [4.1, 4.1, 4.0], "the_whole_molecule": {"vibrations": "estimated", "entropy_of_adsorption_J_per_mol_K_at_400_C_and_1_bar": -206, "desorption": {"log10_prefactor_per_second_at_400_C": 18.6, "arrhenius_activation_energy_eV_at_400_C": {"r²SCAN+rVV10": 6.11, "rev-vdW-DF2": 5.37, "optB88-vdW": 5.3}, "log10_rate_constant_per_second": {"r²SCAN+rVV10": [-40.3, -27.1, -18.8], "rev-vdW-DF2": [-33.1, -21.6, -14.3], "optB88-vdW": [-32.5, -21.1, -13.8], "spread": [7.8, 6.0, 5.0]}}, "log10_share_of_sites_taken_if_it_did_not_react": {"r²SCAN+rVV10": [0.0, 0.0, 0.0], "rev-vdW-DF2": [0.0, 0.0, 0.0], "optB88-vdW": [0.0, 0.0, 0.0], "spread": [0.0, 0.0, 0.0]}}, "reactions": [{"equation": "MoCl₅ → MoCl₄* + Cl*", "note": "By r²SCAN+rVV10 at 400 °C its product mostly falls back, so its rate rests on the assumed further step, and would be higher if that is quicker, as when its parts move apart on the metal or one of them desorbs.", "vibrations": "from the clean face and estimated", "over_its_transition_state_from_the_bound_molecule": {"log10_prefactor_per_second_at_400_C": 13.2, "arrhenius_activation_energy_eV_at_400_C": {"r²SCAN+rVV10": 0.24, "rev-vdW-DF2": 0.17, "optB88-vdW": 0.2}, "log10_rate_constant_per_second": {"r²SCAN+rVV10": [10.9, 11.4, 11.7], "rev-vdW-DF2": [11.6, 12.0, 12.2], "optB88-vdW": [11.3, 11.7, 12.0], "spread": [0.7, 0.6, 0.5]}}, "log10_reverse_rate_constant_per_second": {"r²SCAN+rVV10": [6.5, 7.8, 8.7], "rev-vdW-DF2": [6.8, 8.1, 8.9], "optB88-vdW": [6.9, 8.1, 8.9], "spread": [0.4, 0.3, 0.2]}, "log10_rate_of_first_reaching_its_product_per_site_per_second": {"r²SCAN+rVV10": [4.1, 4.1, 4.0], "rev-vdW-DF2": [4.1, 4.1, 4.0], "optB88-vdW": [4.1, 4.1, 4.0], "spread": [0.0, 0.0, 0.0]}, "log10_rate_per_site_per_second": {"r²SCAN+rVV10": [4.0, 3.4, 3.0], "rev-vdW-DF2": [4.1, 3.7, 3.2], "optB88-vdW": [4.0, 3.5, 3.0], "spread": [0.1, 0.3, 0.2]}}]}}, "run_times": ["annealing of the layer with the learned potential PET-MAD and D3(BJ), 2 runs (126 to 139 atoms): 431 to 497 s each on 16 vCPUs (AMD EPYC).", "search for the precursor's poses on the layer with the learned potential PET-MAD and D3(BJ), 2 runs (132 to 145 atoms): 686 to 1,286 s each on 16 vCPUs (AMD EPYC, Intel Xeon).", "search for the precursor's reaction in the layer with the learned potential PET-MAD and D3(BJ), 2 runs (132 to 145 atoms): 2,241 to 2,920 s each on 16 vCPUs (AMD EPYC, Intel Xeon).", "r²SCAN+rVV10 relaxation of a molecule in the DFT code, with the learned potential PET-MAD choosing the steps (6 atoms): 102 s on 8 vCPUs (AMD EPYC).", "r²SCAN+rVV10 single point of a molecule in the DFT code, with a search for lower electronic states (6 atoms): 49 s on 8 vCPUs (AMD EPYC).", "r²SCAN+rVV10 relaxation, with the learned potential PET-MAD choosing the steps, 7 runs (132 to 145 atoms): 642 to 1,696 s each on 32 vCPUs (AMD EPYC, Intel Xeon).", "anneals by molecular dynamics, and relaxations with a learned potential, and not DFT, 4 runs (132 to 145 atoms): 58 to 203 s each on one shared H100.", "r²SCAN+rVV10 relaxation, with the learned potential PET-MAD choosing the steps, 4 runs (126 to 139 atoms): 83 to 878 s each on 16 vCPUs (AMD EPYC).", "r²SCAN+rVV10 single point, with a search for lower electronic states, 2 runs (126 to 139 atoms): 1,587 to 2,090 s each on 16 vCPUs (AMD EPYC).", "r²SCAN+rVV10 single point, with a search for lower electronic states, 6 runs (132 to 145 atoms): 598 to 822 s each on 32 vCPUs (AMD EPYC, Intel Xeon).", "r²SCAN+rVV10 search for a saddle in the DFT code, with the learned potential PET-MAD choosing the steps, 4 runs (132 to 145 atoms): 1,158 to 4,519 s each on 32 vCPUs (AMD EPYC, Intel Xeon).", "rev-vdW-DF2 single point, with a search for lower electronic states, 4 runs (126 to 145 atoms): 675 to 1,167 s each on 16 vCPUs (AMD EPYC).", "optB88-vdW single point, with a search for lower electronic states, 4 runs (126 to 145 atoms): 841 to 1,038 s each on 16 vCPUs (AMD EPYC, Intel Xeon).", "rev-vdW-DF2 single point of a molecule in the DFT code, with a search for lower electronic states (6 atoms): 35 s on 8 vCPUs (AMD EPYC).", "optB88-vdW single point of a molecule in the DFT code, with a search for lower electronic states (6 atoms): 52 s on 8 vCPUs (AMD EPYC).", "rev-vdW-DF2 single point, with a search for lower electronic states, 4 runs (132 to 145 atoms): 228 to 323 s each on 32 vCPUs (AMD EPYC, Intel Xeon).", "optB88-vdW single point, with a search for lower electronic states, 4 runs (132 to 145 atoms): 277 to 417 s each on 32 vCPUs (AMD EPYC, Intel Xeon)."]}